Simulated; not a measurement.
{"formula": "C10H7ClN4", "space_group": "P-1", "property": "band gap", "method": {"name": "HSE06, without phonons or spin–orbit coupling, but for the values that name the coupling", "program": "dft", "known_error": ""}, "notes": ["Coordinates of k are in the reciprocal axes of the conventional cell."], "values": {"band_gap_eV": 3.53, "gap_type": "direct", "valence_top_at": "zone-boundary point k = (0.5, 0.5, 0.5)", "conduction_bottom_at": "zone-boundary point k = (0.5, 0.5, 0.5)", "least_direct_gap_eV": 3.53, "band_gap_with_spin_orbit_eV": 3.52}, "structure": {"cell": {"a": 6.675, "b": 7.499, "c": 9.811, "alpha": 76.19, "beta": 82.38, "gamma": 77.09}, "sites": [["C", "2i", 0.1553, 0.2583, 0.1484], ["C", "2i", 0.1806, 0.21, 0.7946], ["C", "2i", 0.1861, 0.1763, 0.0301], ["C", "2i", 0.1912, 0.148, 0.2798], ["C", "2i", 0.247, 0.018, 0.7986], ["C", "2i", 0.2517, 0.9783, 0.0503], ["C", "2i", 0.2566, 0.9511, 0.3011], ["C", "2i", 0.2824, 0.9013, 0.9283], ["C", "2i", 0.2842, 0.8693, 0.1865], ["C", "2i", 0.2977, 0.8355, 0.4454], ["H", "2i", 0.1016, 0.409, 0.1323], ["H", "2i", 0.1692, 0.2133, 0.3698], ["H", "2i", 0.1629, 0.8585, 0.5205], ["H", "2i", 0.2667, 0.9658, 0.703], ["H", "2i", 0.3323, 0.7188, 0.2005], ["H", "2i", 0.3388, 0.6863, 0.4462], ["H", "2i", 0.4256, 0.8726, 0.4849], ["N", "2i", 0.1508, 0.2902, 0.901], ["N", "2i", 0.349, 0.7064, 0.9482], ["N", "2i", 0.3924, 0.6444, 0.84], ["N", "2i", 0.4393, 0.5737, 0.7481], ["Cl", "2i", 0.1308, 0.3564, 0.6295]], "relaxed_in": "r²SCAN+rVV10", "starting_structure": "a measured one from the Crystallography Open Database"}, "ground_state": {"method": "r²SCAN+rVV10", "program": "dft", "energy_above_hull_meV_per_atom": 342, "band_gap_eV": 2.86, "magnetic_order": "none"}, "notes_on_the_results": {"notes": ["The valence bands are as high at a point near k = (0.33, 0.5, 0.58), to within 0.01 eV.", "The gap with spin–orbit coupling is HSE06's, less the 0.01 eV that the coupling takes from the gap in r²SCAN on this structure.", "The remaining notes are on the crystal's structure and ground state.", "Its volume ends 7% smaller than in the measured structure from which it began. The calculation leaves out thermal and zero-point expansion."]}, "run_times": {"this_property": ["HSE06 single point with band energies (44 atoms, 24 k-points, bands at 5 k-points): 22 s on 32 vCPUs (Intel Xeon).", "r²SCAN single point, 2 runs (44 atoms): 4 s (24 k-points) and 8 s (90 k-points) on 16 vCPUs (AMD EPYC).", "r²SCAN single point with band energies, 3 runs (44 atoms, 24 k-points): from 6 s (bands at 30 k-points) to 22 s (bands at 92 k-points) on 16 vCPUs, summing to 44 s.", "r²SCAN+SOC single point with band energies (44 atoms, 24 k-points, with a search for the band edges over many further k-points): 11 s on 16 vCPUs (AMD EPYC).", "Together these used 30 vCPU-minutes.", "Of these, the runs added for a study of the band edges with spin–orbit coupling (methods run: r²SCAN, r²SCAN+SOC) used 18 vCPU-minutes.", "A calculation may also rest on runs that weren't added for it."]}}